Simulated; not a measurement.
{"formula": "Y3Ga5O12", "space_group": "Ia-3d", "property": "sound speeds, the Debye temperature, and rough estimates of the thermal conductivity", "method": {"name": "Christoffel's equation for sound, starting from the crystal as relaxed in revPBE", "program": "dft", "run_in": "revPBE", "by_quantity": ["Debye temperature, longitudinal speed of sound, transverse speed of sound: revPBE, from the elastic constants"], "in_general": "The elastic constants, from strained cells in the ground state's own method, give the speeds and the Debye temperature. Cahill's model gives the conductivity of a glass, and Slack's formula a rough one for the crystal, with no scattering calculated and the anharmonicity guessed from Poisson's ratio. In our test on 51 measured crystals, with r²SCAN's elastic constants, Slack's was typically off by a factor of 2.6, either way. The ground state's own program gives the stresses. Our own scripts fit the elastic constants to them, and apply the published formulas."}, "structure": {"cell": {"a": 12.495}, "sites": [["Y", "24c", 0.125, 0, 0.25], ["Ga", "16a", 0, 0, 0], ["Ga", "24d", 0.375, 0, 0.25], ["O", "96h", 0.0265, 0.0551, 0.6507]], "relaxed_in": "revPBE", "starting_structure": "a measured one from the Crystallography Open Database"}, "values": {"longitudinal_sound_speed_of_a_polycrystal_in_km/s": 6.7, "shear_sound_speed_of_a_polycrystal_in_km/s": 3.74, "Debye_mean_of_the_sound_speeds_in_km/s": 4.16, "highest_sound_speed_in_any_direction_in_km/s": 6.8, "lowest_sound_speed_in_any_direction_in_km/s": 3.55, "acoustic_impedance_of_a_polycrystal_in_MRayl": 36.8, "Debye_temperature_from_the_elastic_constants_in_K": 539, "least_lattice_thermal_conductivity_at_300_K_by_Cahill's_model_in_W/(m_K)": 1.22, "lattice_thermal_conductivity_at_300_K_by_Slack's_formula_in_W/(m_K)": 3.2}, "notes_on_the_results": {"notes": ["Sound, from the elastic constants by the DFT code's revPBE: in a polycrystal 6.70 km/s lengthwise and 3.74 in shear, from a bulk modulus of 144 GPa, a shear modulus of 77.0 GPa and a density of 5.50 g/cm³. Its acoustic impedance is 36.8 MRayl.", "The three waves' speeds in km/s are 6.56, 3.88 and 3.88 along a. Over all directions they range from 3.55 to 6.80.", "Debye temperature: 539 K, from a mean speed of 4.16 km/s, which is over the single crystal's directions and weights the slowest waves most.", "Cahill's model gives 1.22 W/(m K) at 300 K for the conductivity that its lattice would have as a glass, which is roughly the least that it could have.", "Slack's formula gives 3.2 W/(m K) at 300 K, for 80 atoms in the primitive cell and a Grüneisen parameter of 1.62, which is only guessed from Poisson's ratio, 0.27. No scattering of phonons was calculated."]}, "run_times": {"this_calculation": ["revPBE relaxation in a fixed cell for the elastic constants, 2 runs (80 atoms, 3×3×3 k-mesh, 6 steps): 99 s to 3.1 min each on 16 vCPUs."]}}